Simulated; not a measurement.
{"formula": "KAuO", "space_group": "I4/mmm", "property": "orbital make-up of the electronic states", "method": {"name": "r²SCAN, with Löwdin's projections of the states", "program": "our DFT code", "known_error": "In our tests on 61 crystals, our DFT code and VASP agreed within 0.05 eV on a centre and 1 point on a share nine times in ten, but another choice of orbitals often changes a share by 10 to 60% of itself, and typically moves a centre by 0.1 eV, or by 0.3 for an early metal's d and 0.7 for a metal's p."}, "notes": ["Our DFT code projects the states on free atoms' orbitals, made orthogonal by Löwdin's method, and our own script averages over energy, so counts and shares are approximate.", "A shell's centre is the mean energy of the middle 80% of its filled states, over all its element's atoms, and its marks are the means around their 10% and 90% points. Its count includes its share of the bonds, so a formally empty shell has one too.", "What a shell has below the lowest energy that is counted, as in the 2s bands of N, O and F, is left out, so its count can be short.", "Energies are from the valence-band top, and states are counted down to −12 eV, or −17 for K 3p. A shell may have gaps between its marks, so its centre is a mean and needn't be a level. Weight in a distant band can pull a mark far out, and the centre too.", "The shares of the highest filled and the lowest empty state are means over any states that are degenerate with them. Those within 0.3 eV can differ, since a flatter band nearby can outweigh that state.", "These states are calculated without spin–orbit coupling, which would split Au 5d.", "The remaining notes are on the crystal's structure and ground state.", "In our tests on compounds of Rh, Ir, Pd, Pt or Au with oxygen or a halogen, the gap in r²SCAN was typically 30 to 50% narrower than HSE06's, which may itself be too wide."], "caution": "Some of these results are doubtful; see the notes after them.", "values": {"filled_shells": {"K 3p": {"electrons_per_atom": 6.0, "centre_eV": -13.15, "lower_mark_eV": -13.3, "upper_mark_eV": -13.0}, "Au 5d": {"electrons_per_atom": 9.4, "centre_eV": -3.05, "lower_mark_eV": -5.1, "upper_mark_eV": -1.1}, "O 2p": {"electrons_per_atom": 5.1, "centre_eV": -3.07, "lower_mark_eV": -5.8, "upper_mark_eV": -0.7}}, "shares_within_0.3_eV_of_the_valence_band_top_percent": {"O 2p": 63, "Au 5d": 34, "the rest": 3}, "shares_within_0.3_eV_of_the_conduction_band_bottom_percent": {"Au 5d": 9, "O 2p": 9, "the rest": 82}, "shares_of_the_highest_filled_state_percent": {"O 2p": 66, "Au 5d": 33, "the rest": 1}, "shares_of_the_lowest_empty_state_percent": {"O 2p": 9, "Au 5d": 6, "the rest": 85}}, "structure": {"cell": {"a": 9.723, "c": 5.499}, "sites": [["K", "8i", 0.3121, 0, 0], ["Au", "8h", 0.3468, 0.3468, 0], ["O", "8j", 0.2047, 0.5, 0]], "relaxed_in": "r²SCAN", "starting_structure": "a calculated one, made by putting other elements into a structure from the Materials Project or the Crystallography Open Database and relaxing it with the learned potential PET-OMat"}, "ground_state": {"method": "r²SCAN", "program": "our DFT code", "energy_above_hull_meV_per_atom": 0, "magnetic_order": "none"}, "notes_on_the_results": {"notes": ["The highest energy at which K 3p holds most of the states is −12.96 eV, and the next band begins 6.80 eV above that.", "The rest of the states lies in shells that aren't named, such as most elements' outer s, or in no orbital, as between the atoms. At the conduction-band bottom it is so large that the named shells are a poor description. Most metals' empty p shells aren't projected on, so their neighbours' counts and shares take in part of that weight."]}, "run_times": {"this_property": ["Our DFT code, r²SCAN single point with density of states (12 atoms, 6×6×6 k-mesh, 12×12×12 k-mesh for the density of states): 18 s on 16 vCPUs (AMD EPYC)."]}}